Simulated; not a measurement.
{"formula": "CoGe13Si17P", "space_group": "Pm", "property": "band gap", "method": {"name": "HSE06, without phonons or spin–orbit coupling", "program": "dft", "known_error": "In our tests HSE06 closed several narrow gaps, of up to 0.3 eV, and an optical one of 0.75 eV. A zero can also be false where the real crystal has a lower symmetry."}, "notes": ["The remaining notes are on the crystal's structure and ground state.", "r²SCAN puts the magnetic metals Cr, Fe and Co too low in energy beside many of their compounds, so one that has been made can seem unstable, most of all where that element is among its competing phases."], "structure": {"cell": {"a": 5.494, "b": 3.912, "c": 30.805, "beta": 90.03}, "sites": [["Co", "1a", -0.0013, 0, 0], ["Ge", "1a", 0.0463, 0, 0.6251], ["Ge", "1a", 0.0491, 0, 0.8825], ["Ge", "1a", 0.0589, 0, 0.1159], ["Ge", "1a", 0.2947, 0, 0.4347], ["Ge", "1a", 0.2957, 0, 0.6912], ["Ge", "1b", 0.5432, 0.5, 0.943], ["Ge", "1b", 0.5453, 0.5, 0.1826], ["Ge", "1b", 0.5572, 0.5, 0.4346], ["Ge", "1b", 0.5565, 0.5, 0.6899], ["Ge", "1b", 0.7943, 0.5, 0.1175], ["Ge", "1b", 0.8051, 0.5, 0.2469], ["Ge", "1b", 0.8059, 0.5, 0.5005], ["Ge", "1b", 0.806, 0.5, 0.7555], ["Si", "1a", 0.0475, 0, 0.3702], ["Si", "1a", 0.0568, 0, 0.4999], ["Si", "1a", 0.0568, 0, 0.2456], ["Si", "1a", 0.0564, 0, 0.7562], ["Si", "1a", 0.2816, 0, 0.9502], ["Si", "1a", 0.2951, 0, 0.182], ["Si", "1a", 0.2944, 0, 0.0485], ["Si", "1a", 0.3038, 0, 0.3085], ["Si", "1a", 0.3053, 0, 0.5622], ["Si", "1a", 0.3053, 0, 0.8185], ["Si", "1b", 0.547, 0.5, 0.5632], ["Si", "1b", 0.5475, 0.5, 0.3096], ["Si", "1b", 0.5472, 0.5, 0.0539], ["Si", "1b", 0.5473, 0.5, 0.8182], ["Si", "1b", 0.7958, 0.5, 0.6252], ["Si", "1b", 0.796, 0.5, 0.8798], ["Si", "1b", 0.8045, 0.5, 0.3707], ["P", "1b", 0.8347, 0.5, 1]], "relaxed_in": "r²SCAN", "starting_structure": "a calculated one from the Open Quantum Materials Database"}, "values": {"band_gap_eV": 0.0}, "ground_state": {"method": "r²SCAN", "program": "dft", "energy_above_hull_meV_per_atom": 69, "band_gap_eV": 0.0, "magnetic_order": "none"}, "run_times": {"this_property": ["HSE06 single point with band energies (32 atoms, 18 k-points, bands at 8 k-points): 54 s on 32 vCPUs (AMD EPYC)."]}}